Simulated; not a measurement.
{"formula": "Ni9GaB8", "space_group": "Cmcm", "property": "Bader charges", "method": {"name": "r²SCAN, with Bader's analysis of the density", "program": "our DFT code", "known_error": "In our tests on over 100 crystals, our DFT code's and VASP's mean charges of an element differed by 0.01 e in the median, and by about 0.3 e at most, in perchlorates, where our DFT code's match a calculation with all the electrons."}, "notes": ["Sites are numbered by element in the order of the structure's list, and are given only where an element's atoms differ by 0.05 e or more.", "A Bader charge is not an oxidation state: in a salt it's usually smaller, and in an alloy it also counts how the atoms share the space.", "Our own script averages the atoms' charges, and gives any maximum of the density on a bond between two like atoms of a non-metal or metalloid to those atoms.", "Electrons between the atoms, as in an electride, count as an atom's unless the density has a maximum there."], "values": {"mean_charges_e": {"Ni": 0.18, "Ga": 0.53, "B": -0.27}, "charges_of_unlike_sites_e": {"Ni1": 0.17, "Ni2": 0.17, "Ni3": 0.12, "Ni4": 0.22, "B1": -0.23, "B2": -0.36, "B3": -0.29, "B4": -0.25}, "mean_basin_volumes_Å3": {"Ni": 9.6, "Ga": 12.0, "B": 6.8}}, "structure": {"cell": {"a": 7.078, "b": 8.061, "c": 10.685}, "sites": [["Ni", "4a", 0, 0, 0], ["Ni", "8f", 0, 0.2907, 0.0813], ["Ni", "8g", 0.2203, 0.8304, 0.25], ["Ni", "16h", 0.1911, 0.4296, 0.6144], ["Ga", "4c", 0, 0.0903, 0.25], ["B", "4c", 0, 0.435, 0.25], ["B", "4c", 0, 0.6491, 0.25], ["B", "8f", 0, 0.2208, 0.6186], ["B", "16h", 0.2124, 0.1701, 0.5512]], "relaxed_in": "r²SCAN", "starting_structure": "a calculated one from the Materials Project"}, "ground_state": {"method": "r²SCAN", "program": "our DFT code", "energy_above_hull_meV_per_atom": 26, "magnetic_order": "none"}, "run_times": {"this_property": ["Our DFT code, r²SCAN single point with Bader charges (36 atoms, 288 k-points): 69 s on 16 vCPUs (AMD EPYC)."]}}